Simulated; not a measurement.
{"material": "amorphous SiO₂/largely crystalline HfO₂ with an oxide layer of 50% Tb and 50% Ti", "family": "dipole layers between amorphous silica and largely crystalline hafnia", "design": {"dopant": "Tb", "codopant": "Ti", "share": 50}, "added_cations_1e14_per_cm2": {"Tb": 3.63, "Ti": 3.63}, "method": "Learned potentials made this structure. NEP89 quenched the two films, and PET-MAD relaxed them, and then, with every mass set to 25 u, melted the middle of the stack at 5000 K, held it at 3200 K for 4.5 ps, cooled it to 1400 K in 9 ps and then to 100 K, and relaxed it. r²SCAN in our DFT code at 500 eV (PAW, Γ point, dipole correction) then relaxed it for up to 12 steps, towards 0.12 eV/Å. Atoms tagged 0 stayed where the potentials put them, and those tagged 2 moved as one body. The undoped stacks' and crystalline oxides' values were calculated beforehand in our DFT code, with the same PAW files. A threshold shift is the vacuum step of a blank, which is the same stack with a layer of HfO₂, less this stack's. The learned potential is poor for open 4f shells, so it melted Y in place of Tb, and only the DFT relaxation tells the two apart. There Tb is trivalent, with its 4f electrons held in the core, so their levels are left out of the gap.", "check_against_measurements": "This method missed its check: for six elements, differences between mean shifts were 0.32 V off, where 0.25 was allowed and predicting no change gives 0.44. That supports a large change's direction, and not its size. The other quantities are unchecked. No measured shift was compared for Tb. Measured with Ti alone, in other stacks: about +0.25 V for 1 nm of its oxide (Maeng et al., Applied Physics Letters 96, 082905, 2010).", "limits": "There is no silicon channel, gate metal or fixed charge, and the layer was put at the interface by hand. The potentials have no explicit long-range electrostatics. PET-MAD's energies favour large dipoles more than r²SCAN's do, so it probably exaggerates differences between layers. The slab's free faces can set its gap. The melt's height is fixed by an assumed volume for each oxide, which the added thickness mostly repeats.", "note": "This is one small glass. Its step scatters from glass to glass by 0.6 to 1.2 V, depending on the layer, so only the mean of many is a prediction. A state's shares are as our DFT code divides it among the atoms, and another division would give other shares.", "caution": "Some of these results are doubtful; see the notes after them.", "zero_of_the_shifts": "The blank only adds HfO₂ to HfO₂, which should shift nothing, yet its vacuum step lies 0.26 ± 0.05 V from that of the stack with no layer, for an unknown cause. So the zero of these shifts is unsure by about that much, and those from the blank were mostly more negative than the measured ones. This layer's mean shift is negative from the blank and positive from the stack with no layer, so the calculation doesn't show which way it moves a threshold.", "threshold_shift_of_all_cells_V": {"mean": -0.234, "standard_error": 0.068, "cells": 128, "mean_from_the_stack_with_no_layer": 0.031}, "r2SCAN": {"vacuum_step_hafnia_less_silica_eV": -1.843, "slab_gap_eV": 3.402, "highest_filled_state_shares": {"O": 0.95, "Si": 0.02, "Hf": 0.0, "Tb": 0.01, "Ti": 0.02}, "lowest_empty_state_shares": {"O": 0.22, "Si": 0.0, "Hf": 0.09, "Tb": 0.0, "Ti": 0.69}, "threshold_shift_V": 1.047, "largest_force_left_eV_per_angstrom": 0.509, "dopants": {"Tb": {"effective_coordination_number": 5.79, "oxygen_bond_angstrom": 2.298, "share_of_its_oxygens_on_Si": 0.37, "share_of_its_oxygens_on_Hf": 0.47}, "Ti": {"effective_coordination_number": 4.09, "oxygen_bond_angstrom": 1.846, "share_of_its_oxygens_on_Si": 0.33, "share_of_its_oxygens_on_Hf": 0.4}}, "Si_O_Si_bridges": 42, "oxygens_on_one_Si": 12, "O_O_bonds": 0}, "structure_from_the_learned_potentials": {"cell_angstrom": [10.5, 10.5, 29.0], "elements": "O Si O O Si O O O Si O O O Si Si O O Si O O Si Si Si O O O O O O O Si Si O O Si O Si Si O Si O O O O O O O Si O O Si O Si O Si O Si O O O Si O O O Si O O Si Si O O O O O O Hf O O Hf O Hf O Hf O O Hf O O O O O O Hf O O Hf Hf O O Hf O Hf O O O O O O Hf Hf Hf O Hf O Hf Hf O Hf O O O O Hf O O O Hf Hf O O Hf O O O Hf O O Hf O O O Hf O O O O O O Tb O O O O Ti Ti O Tb O Ti O Tb O O O Ti Tb O", "tags": "1110100111100111100000000110110111001101000010001111101001101001000010112221222212112121221121211111221121111122211211221122122112221211122212211111111111111111111111", "positions_angstrom": [[2.59, 9.482, 11.382], [9.728, 9.534, 12.233], [5.977, 6.186, 9.111], [5.727, 4.44, 7.326], [5.189, 8.481, 16.141], [9.86, 3.636, 5.926], [4.069, 10.345, 7.664], [7.499, 7.876, 10.409], [0.834, 1.612, 11.844], [6.852, 3.869, 9.686], [4.885, 8.304, 17.763], [3.89, 1.062, 5.322], [5.192, 7.603, 6.11], [5.602, 1.846, 11.067], [0.862, 4.836, 10.08], [3.246, 5.672, 9.047], [1.655, 6.013, 9.268], [2.062, 2.992, 5.674], [9.553, 6.292, 6.084], [6.739, 4.906, 8.483], [4.602, 10.347, 6.119], [10.162, 10.208, 6.552], [0.714, 2.523, 7.862], [4.682, 3.587, 5.238], [3.867, 2.398, 7.58], [7.203, 2.019, 11.354], [2.402, 1.363, 12.2], [0.279, 1.008, 5.754], [8.86, 2.183, 9.191], [8.521, 8.652, 9.437], [3.622, 2.554, 5.961], [1.616, 7.345, 10.211], [4.702, 3.047, 11.717], [5.013, 1.152, 15.76], [6.201, 0.14, 6.287], [4.479, 6.776, 8.954], [2.852, 7.928, 11.104], [0.605, 1.459, 10.258], [4.22, 1.172, 8.606], [3.119, 0.934, 9.747], [7.399, 4.626, 5.35], [4.439, 8.884, 5.412], [8.222, 4.952, 7.797], [5.248, 6.187, 5.315], [5.547, 1.573, 9.433], [1.017, 6.368, 7.791], [5.783, 4.693, 5.733], [9.318, 7.638, 8.419], [10.431, 8.404, 13.18], [0.02, 4.466, 11.459], [2.903, 7.213, 12.538], [3.302, 0.398, 11.262], [10.378, 0.501, 12.527], [8.778, 4.847, 6.25], [4.875, 0.496, 11.673], [7.301, 9.563, 6.789], [8.658, 9.953, 6.011], [0.597, 3.147, 12.235], [5.114, 10.043, 15.663], [10.303, 7.266, 7.175], [9.015, 4.032, 11.052], [10.142, 0.188, 8.106], [4.367, 7.405, 7.48], [8.04, 2.994, 10.329], [7.586, 9.566, 8.392], [0.325, 8.695, 6.521], [10.347, 1.604, 8.873], [0.586, 2.57, 6.246], [0.018, 5.637, 12.522], [6.732, 8.081, 6.387], [9.514, 9.366, 10.589], [4.189, 7.802, 10.161], [8.774, 9.49, 21.748], [5.275, 6.768, 21.947], [1.776, 8.242, 23.333], [6.945, 8.158, 19.504], [3.517, 1.846, 23.757], [0.022, 0.405, 22.227], [5.268, 4.238, 21.75], [0.022, 5.654, 22.234], [5.558, 4.426, 14.042], [5.277, 8.241, 23.337], [7.287, 4.594, 16.325], [1.808, 5.522, 18.111], [7.023, 0.404, 22.234], [3.55, 8.116, 19.903], [7.021, 1.843, 23.762], [1.777, 2.775, 17.987], [0.025, 9.537, 23.7], [1.773, 6.767, 21.945], [0.032, 8.07, 19.63], [8.878, 4.159, 19.613], [1.772, 1.518, 21.941], [6.803, 2.937, 19.517], [8.769, 2.99, 23.338], [1.715, 9.228, 19.627], [3.464, 0.121, 20.125], [8.885, 7.966, 17.751], [7.125, 1.356, 18.389], [8.789, 2.728, 17.969], [1.769, 2.989, 23.334], [7.028, 9.537, 23.71], [9.25, 5.268, 17.864], [6.349, 1.86, 16.5], [3.524, 7.097, 23.757], [3.467, 5.46, 20.109], [0.66, 4.357, 15.666], [5.304, 4.309, 19.676], [0.007, 1.402, 18.393], [0.145, 6.917, 17.753], [0.021, 1.842, 23.758], [3.523, 5.654, 22.232], [8.774, 6.768, 21.946], [3.37, 1.365, 18.5], [1.726, 4.162, 19.604], [8.772, 1.52, 21.945], [9.298, 3.751, 16.228], [10.493, 0.099, 20.073], [3.527, 9.54, 23.708], [0.026, 7.095, 23.761], [0.054, 1.937, 16.268], [8.77, 9.152, 19.525], [5.28, 9.488, 21.752], [5.273, 1.516, 21.948], [7.152, 5.398, 19.989], [8.776, 8.241, 23.335], [7.022, 5.653, 22.235], [0.026, 5.336, 20.126], [2.529, 2.645, 14.461], [3.522, 0.404, 22.231], [7.012, 4.286, 23.711], [1.779, 9.489, 21.747], [1.9, 8.036, 17.893], [5.269, 2.992, 23.336], [7.068, 0.135, 20.09], [8.32, 3.03, 14.638], [5.291, 9.328, 19.639], [8.763, 4.24, 21.753], [7.027, 7.094, 23.762], [1.769, 4.238, 21.751], [3.451, 6.776, 18.419], [0.015, 4.286, 23.708], [3.518, 4.289, 23.708], [0.03, 2.85, 19.808], [5.1, 5.54, 18.097], [5.255, 0.456, 18.349], [4.124, 7.48, 15.459], [8.714, 8.032, 14.758], [6.717, 7.923, 15.97], [7.437, 6.907, 13.415], [8.205, 9.484, 12.94], [3.727, 3.0, 19.574], [7.049, 8.167, 12.169], [1.65, 2.839, 15.962], [3.139, 4.959, 13.548], [7.136, 6.57, 17.814], [5.381, 8.29, 12.527], [3.963, 3.383, 13.423], [5.178, 2.01, 14.398], [1.286, 6.482, 13.872], [1.698, 0.214, 18.202], [10.474, 7.057, 15.734], [8.792, 0.179, 18.121], [6.642, 3.383, 15.096], [4.818, 6.525, 13.642], [3.661, 1.639, 16.522]]}, "structure_after_r2SCAN": {"cell_angstrom": [10.5, 10.5, 29.0], "elements": "O Si O O Si O O O Si O O O Si Si O O Si O O Si Si Si O O O O O O O Si Si O O Si O Si Si O Si O O O O O O O Si O O Si O Si O Si O Si O O O Si O O O Si O O Si Si O O O O O O Hf O O Hf O Hf O Hf O O Hf O O O O O O Hf O O Hf Hf O O Hf O Hf O O O O O O Hf Hf Hf O Hf O Hf Hf O Hf O O O O Hf O O O Hf Hf O O Hf O O O Hf O O Hf O O O Hf O O O O O O Tb O O O O Ti Ti O Tb O Ti O Tb O O O Ti Tb O", "tags": "1110100111100111100000000110110111001101000010001111101001101001000010112221222212112121221121211111221121111122211211221122122112221211122212211111111111111111111111", "positions_angstrom": [[2.813, 9.366, 11.634], [9.806, 9.629, 12.109], [5.966, 6.164, 9.122], [5.727, 4.44, 7.326], [6.105, 8.294, 15.913], [9.86, 3.636, 5.926], [4.069, 10.345, 7.664], [7.457, 7.945, 10.33], [0.883, 1.677, 11.807], [6.893, 3.887, 9.708], [5.928, 8.137, 17.553], [3.89, 1.062, 5.322], [5.192, 7.603, 6.11], [5.704, 1.783, 10.994], [0.806, 5.022, 10.214], [3.225, 5.697, 9.086], [1.646, 6.102, 9.299], [2.062, 2.992, 5.674], [9.553, 6.292, 6.084], [6.739, 4.906, 8.483], [4.602, 10.347, 6.119], [10.162, 10.208, 6.552], [0.714, 2.523, 7.862], [4.682, 3.587, 5.238], [3.867, 2.398, 7.58], [7.295, 1.948, 11.298], [2.393, 1.286, 12.157], [0.279, 1.008, 5.754], [8.894, 2.242, 9.183], [8.531, 8.685, 9.4], [3.622, 2.554, 5.961], [1.693, 7.45, 10.214], [4.883, 3.042, 11.646], [5.904, 0.965, 15.544], [6.201, 0.14, 6.287], [4.479, 6.776, 8.954], [2.98, 7.846, 11.156], [0.661, 1.54, 10.226], [4.22, 1.172, 8.606], [3.177, 0.817, 9.78], [7.399, 4.626, 5.35], [4.439, 8.884, 5.412], [8.222, 4.952, 7.797], [5.248, 6.187, 5.315], [5.588, 1.546, 9.379], [1.017, 6.368, 7.791], [5.783, 4.693, 5.733], [9.318, 7.638, 8.419], [10.686, 8.47, 12.789], [0.007, 4.532, 11.565], [3.165, 6.829, 12.408], [3.364, 0.324, 11.313], [10.32, 0.642, 12.451], [8.778, 4.847, 6.25], [4.949, 0.503, 11.678], [7.301, 9.563, 6.789], [8.658, 9.953, 6.011], [0.754, 3.239, 12.231], [5.998, 9.856, 15.446], [10.303, 7.266, 7.175], [9.03, 4.026, 11.16], [10.142, 0.188, 8.106], [4.367, 7.405, 7.48], [8.086, 3.018, 10.34], [7.586, 9.566, 8.392], [0.325, 8.695, 6.521], [10.347, 1.604, 8.873], [0.586, 2.57, 6.246], [-0.034, 5.61, 12.792], [6.732, 8.081, 6.387], [9.499, 9.484, 10.485], [4.278, 7.824, 10.155], [9.646, 9.379, 21.499], [6.146, 6.656, 21.699], [2.647, 8.13, 23.084], [7.816, 8.03, 19.385], [4.388, 1.735, 23.508], [0.893, 0.294, 21.978], [6.139, 4.127, 21.502], [0.893, 5.543, 21.985], [6.287, 4.284, 13.844], [6.148, 8.13, 23.089], [8.113, 4.434, 16.07], [2.672, 5.384, 17.808], [7.894, 0.292, 21.986], [4.424, 8.0, 19.572], [7.892, 1.732, 23.513], [2.627, 2.64, 17.734], [0.896, 9.426, 23.452], [2.644, 6.656, 21.696], [0.937, 7.963, 19.458], [9.736, 4.043, 19.368], [2.643, 1.406, 21.692], [7.598, 2.805, 19.219], [9.64, 2.879, 23.089], [2.602, 9.094, 19.372], [4.338, 0.004, 19.893], [9.73, 7.804, 17.683], [7.981, 1.206, 18.144], [9.627, 2.578, 17.763], [2.64, 2.878, 23.086], [7.899, 9.426, 23.462], [10.086, 5.098, 17.61], [7.25, 1.689, 16.232], [4.396, 6.986, 23.508], [4.315, 5.374, 19.835], [1.428, 4.111, 15.396], [6.147, 4.194, 19.425], [0.86, 1.256, 18.19], [0.96, 6.786, 17.568], [0.893, 1.731, 23.509], [4.394, 5.543, 21.983], [9.645, 6.656, 21.698], [4.241, 1.243, 18.277], [2.604, 4.067, 19.331], [9.643, 1.409, 21.696], [10.059, 3.574, 16.018], [11.375, -0.008, 19.851], [4.398, 9.428, 23.46], [0.897, 6.984, 23.513], [0.854, 1.736, 16.066], [9.643, 9.021, 19.334], [6.151, 9.377, 21.503], [6.144, 1.405, 21.699], [8.004, 5.262, 19.75], [9.647, 8.13, 23.086], [7.893, 5.542, 21.987], [0.887, 5.247, 19.844], [3.29, 2.238, 14.276], [4.393, 0.292, 21.982], [7.884, 4.174, 23.463], [2.65, 9.377, 21.499], [2.721, 7.906, 17.622], [6.14, 2.88, 23.088], [7.931, 0.03, 19.858], [9.132, 2.904, 14.374], [6.172, 9.193, 19.404], [9.635, 4.129, 21.505], [7.898, 6.982, 23.514], [2.641, 4.127, 21.502], [4.319, 6.662, 18.056], [0.886, 4.174, 23.459], [4.389, 4.177, 23.46], [0.9, 2.75, 19.562], [5.947, 5.38, 17.828], [6.117, 0.306, 18.106], [4.914, 7.294, 15.451], [9.325, 7.343, 14.028], [7.586, 7.664, 15.646], [7.529, 6.752, 12.903], [8.372, 9.386, 12.919], [4.56, 2.896, 19.332], [7.072, 8.312, 12.076], [2.43, 2.593, 15.76], [3.768, 4.728, 13.874], [7.971, 6.486, 17.608], [5.454, 8.381, 12.672], [4.673, 3.206, 13.457], [5.992, 1.841, 14.175], [1.86, 5.868, 13.928], [2.572, 0.096, 17.964], [11.132, 6.796, 15.541], [9.661, 0.042, 17.922], [7.447, 3.247, 14.823], [5.278, 6.368, 13.488], [4.582, 1.503, 16.32]]}, "notes_on_the_results": {"known_limit": "Where our DFT code holds a lanthanide's 4f shell in the core, it uses pslibrary's PAW files with an added f projector. That projector was set by agreement with VASP, so a repeat in VASP isn't wholly independent. "}, "run_times": ["melt and quench of 2 cells with the learned potential PET-MAD, 64 runs (166 atoms): 2,041 to 7,983 s each on 4 vCPUs (AMD EPYC, Intel Xeon).", "r²SCAN relaxation in our DFT code, 128 runs (166 atoms): 125 to 1,268 s each on 16 vCPUs (AMD EPYC, Intel Xeon).", "HSE06 single point in our DFT code, 4 runs (166 atoms): 578 to 921 s each on 16 vCPUs (AMD EPYC, Intel Xeon)."]}